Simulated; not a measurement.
{"material": "amorphous Nd₀.₇Y₀.₃O₁.₅ on 4H-SiC", "family": "amorphous insulators on GaN and silicon carbide", "design": {"channel": "4H-SiC", "host": "Nd", "guest": "Y", "share": 0.3, "nitrogen": 0}, "what": "one cell of amorphous Nd₀.₇Y₀.₃O₁.₅", "formula": "Nd28Y12O60", "method": "Quenched from the melt with the learned potential PET-MAD, which also gave the vibrations, and relaxed with its cell in r²SCAN (our DFT code). The gap with vibrations is from one snapshot, so its difference from the gap at rest is noisy. A gap is at Γ. It passes over one filled level for every 20 anions, and up to as many empty ones that are spread over fewer than ten atoms. The optical permittivity is from r²SCAN in VASP.", "check_against_measurements": {"summary": "Barriers for holes were compared with 18 photoemission values from three groups, mostly of simple oxides on GaN. A change of insulator within one group's values was 0.63 eV off, against 1.03 eV for predicting no change, but among the metal oxides alone it was hardly better than predicting no change. Barriers for electrons failed the same check (1.6 eV off, no better than no change), and oxynitrides, the interface's own dipole and the other properties are unchecked.", "properties": {"barrier for holes": {"bar": "missed, with an error in a change of 0.63 eV, where 0.5 was allowed and predicting no change gives 1.03", "least_change_taken_as_resolved": "0.65 eV"}}, "failed": {"barrier for electrons": "an error in a change of 1.63 eV, against a bar of 0.50 and 1.60 for predicting no change"}}, "known_limit": "Against 12 measured cases on GaN and SiC, ten of this method's conduction edges were within about 0.8 eV, as often high as low. MgO's was about 3 eV too low, and that of an oxide of Al and Ti 1.5 eV too high. So a change in the barrier for electrons between insulators was no better than predicting none. Where our DFT code holds a lanthanide's 4f shell in the core, it uses pslibrary's PAW files with an added f projector. That projector was set by agreement with VASP, so a repeat in VASP isn't wholly independent.", "caveats": ["The learned potential treated Nd as La. DFT has Nd with its 4f shell in the core, so the edges leave out any 4f levels.", "By our own rule, a cell is partly crystallised if its cations' strongest Bragg peak is over half a perfect crystal's. Glassy ones have 0.15 to 0.4 of it, and some lie between.", "The hybrid's gaps of these glasses can miss those of real films by about 2 eV either way. Silica's is 9.9 eV against a measured 8.9 (Afanas'ev and Stesmans, 2000), and MgO's barriers on GaN are 2.3 eV for holes and 0.1 for electrons, against a measured 1.2 and 2.8 (Supardan and colleagues, 2019)."], "quench_ps": 13.8, "partly_crystallised": true, "density_g_cm3": 6.148, "optical_permittivity_zz": 4.065, "gap_ev": {"r2scan": 3.92, "hse06": 4.834, "dielectric_dependent_pbe0": 5.53, "dielectric_dependent_pbe0_with_vibrations": 5.391}, "cations": {"Nd": {"anions_around": 6.25, "median_bond_angstrom": 2.417}, "Y": {"anions_around": 5.917, "median_bond_angstrom": 2.271}}, "largest_force_left_ev_angstrom": 0.016, "structure_from_learned_potential": {"lattice_angstrom": [[12.044, 0.0, 0.0], [0.0, 12.044, 0.0], [0.0, 0.0, 12.044]], "sites_fractional": [["Y", 0.1718, 0.3464, 0.5599], ["Y", 0.5349, 0.7145, 0.4898], ["O", 0.5143, 0.2652, 0.7488], ["Nd", 0.1577, 0.8819, 0.1844], ["Nd", 0.4541, 0.1665, 0.5872], ["O", 0.0107, 0.4237, 0.6167], ["Y", 0.9813, 0.4156, 0.2489], ["Nd", 0.2466, 0.2918, 0.1692], ["O", 0.9185, 0.4268, 0.0819], ["O", 0.0623, 0.9789, 0.35], ["Nd", 0.6047, 0.8111, 0.9587], ["O", 0.1069, 0.7668, 0.0209], ["Y", 0.6081, 0.1312, 0.8266], ["Nd", 0.4739, 0.0222, 0.316], ["O", 0.4149, 0.1608, 0.1849], ["O", 0.0602, 0.2549, 0.2534], ["O", 0.4449, 0.7355, 0.8582], ["Y", 0.9219, 0.7764, 0.017], ["O", 0.3334, 0.6628, 0.0364], ["O", 0.2749, 0.3098, 0.3996], ["Nd", 0.9569, 0.7804, 0.3583], ["Nd", 0.782, 0.7417, 0.7438], ["Y", 0.1673, 0.1032, 0.707], ["O", 0.0027, 0.5697, 0.3626], ["O", 0.8217, 0.419, 0.3418], ["O", 0.7957, 0.8664, 0.9128], ["O", 0.3172, 0.8945, 0.304], ["O", 0.5016, 0.1978, 0.9652], ["Nd", 0.0552, 0.8178, 0.6705], ["O", 0.5905, 0.108, 0.4378], ["Nd", 0.4366, 0.4366, 0.4195], ["O", 0.1615, 0.4656, 0.2117], ["Nd", 0.9581, 0.0914, 0.2027], ["O", 0.0186, 0.1895, 0.7709], ["Nd", 0.7022, 0.5374, 0.2252], ["Nd", 0.8697, 0.5318, 0.5011], ["Nd", 0.7065, 0.8289, 0.2488], ["Y", 0.0232, 0.5456, 0.7681], ["O", 0.649, 0.4571, 0.0461], ["Nd", 0.1651, 0.5808, 0.058], ["O", 0.5085, 0.5535, 0.5745], ["O", 0.17, 0.6844, 0.7595], ["Y", 0.8038, 0.5293, 0.9612], ["Nd", 0.1955, 0.128, 0.3719], ["Nd", 0.5945, 0.4276, 0.6894], ["Nd", 0.6857, 0.9631, 0.545], ["O", 0.7637, 0.3993, 0.5904], ["O", 0.9203, 0.6541, 0.8767], ["O", 0.7807, 0.1868, 0.8235], ["O", 0.2919, 0.0992, 0.8524], ["O", 0.8168, 0.6584, 0.0991], ["O", 0.2656, 0.5053, 0.5445], ["O", 0.8273, 0.9019, 0.4081], ["O", 0.8113, 0.1629, 0.5746], ["O", 0.1199, 0.7595, 0.4718], ["O", 0.3789, 0.7667, 0.5639], ["O", 0.8885, 0.4218, 0.8291], ["Nd", 0.8985, 0.0338, 0.8393], ["Nd", 0.2695, 0.8031, 0.8969], ["O", 0.6567, 0.7807, 0.6076], ["O", 0.4298, 0.4787, 0.804], ["Nd", 0.0055, 0.3113, 0.9477], ["O", 0.0927, 0.9585, 0.8298], ["O", 0.8476, 0.1431, 0.3426], ["O", 0.1896, 0.2516, 0.9941], ["O", 0.7549, 0.6754, 0.354], ["Y", 0.4363, 0.0405, 0.0328], ["Y", 0.266, 0.8768, 0.4815], ["O", 0.5762, 0.8613, 0.3825], ["O", 0.2866, 0.932, 0.0355], ["O", 0.9266, 0.6623, 0.6385], ["O", 0.206, 0.7012, 0.2289], ["O", 0.5837, 0.6916, 0.1359], ["O", 0.2733, 0.2559, 0.6754], ["O", 0.1661, 0.0801, 0.1652], ["O", 0.9782, 0.1099, 0.005], ["O", 0.8813, 0.921, 0.6679], ["O", 0.5803, 0.3906, 0.2913], ["Nd", 0.545, 0.3055, 0.1173], ["Nd", 0.3487, 0.2951, 0.8629], ["O", 0.344, 0.0495, 0.4703], ["O", 0.671, 0.6249, 0.8643], ["O", 0.934, 0.869, 0.1807], ["O", 0.3901, 0.3991, 0.0579], ["Nd", 0.7172, 0.2657, 0.429], ["O", 0.5751, 0.0472, 0.6713], ["Nd", 0.4085, 0.7436, 0.2045], ["Nd", 0.3468, 0.6133, 0.6847], ["Y", 0.8781, 0.2908, 0.6916], ["Nd", 0.1921, 0.5926, 0.3794], ["O", 0.5353, 0.9224, 0.1451], ["O", 0.1499, 0.9621, 0.5941], ["O", 0.4286, 0.6242, 0.3521], ["O", 0.1207, 0.4663, 0.9001], ["Nd", 0.4903, 0.5625, 0.9649], ["O", 0.5434, 0.3274, 0.5295], ["O", 0.0945, 0.1801, 0.5266], ["Y", 0.1611, 0.0698, 0.9768], ["Nd", 0.9427, 0.0527, 0.498], ["O", 0.5534, 0.9787, 0.9129]]}, "structure_after_r2scan": {"lattice_angstrom": [[11.406, 0.077, -0.223], [0.077, 12.127, -0.165], [-0.223, -0.165, 11.85]], "sites_fractional": [["Y", 0.1802, 0.3509, 0.5459], ["Y", 0.5674, 0.7161, 0.4747], ["O", 0.521, 0.2791, 0.7525], ["Nd", 0.1383, 0.8961, 0.1857], ["Nd", 0.4548, 0.186, 0.5838], ["O", 0.0215, 0.4176, 0.6231], ["Y", 0.9733, 0.4415, 0.2373], ["Nd", 0.2722, 0.3116, 0.1721], ["O", 0.8986, 0.3406, 0.0838], ["O", 0.0241, 0.022, 0.3199], ["Nd", 0.5844, 0.8269, 0.9615], ["O", 0.0947, 0.7536, 0.0366], ["Y", 0.6114, 0.1423, 0.8293], ["Nd", 0.4593, 0.036, 0.3208], ["O", 0.4333, 0.1739, 0.1858], ["O", 0.0684, 0.2822, 0.2725], ["O", 0.4408, 0.7471, 0.8398], ["Y", 0.9068, 0.7366, 0.0349], ["O", 0.3546, 0.6852, 0.04], ["O", 0.302, 0.2985, 0.3981], ["Nd", 0.9057, 0.7506, 0.3557], ["Nd", 0.7606, 0.7107, 0.7554], ["Y", 0.1926, 0.1073, 0.6967], ["O", 0.0007, 0.5726, 0.3775], ["O", 0.8208, 0.4103, 0.3382], ["O", 0.7856, 0.8355, 0.9111], ["O", 0.2924, 0.931, 0.3059], ["O", 0.5067, 0.2232, 0.973], ["Nd", 0.0471, 0.8049, 0.667], ["O", 0.5903, 0.1101, 0.444], ["Nd", 0.4413, 0.4498, 0.419], ["O", 0.1767, 0.4833, 0.2334], ["Nd", 0.948, 0.1569, 0.1836], ["O", 0.0411, 0.1644, 0.7846], ["Nd", 0.6723, 0.5482, 0.2377], ["Nd", 0.8708, 0.5138, 0.5081], ["Nd", 0.7196, 0.949, 0.2463], ["Y", 0.0254, 0.5358, 0.7787], ["O", 0.6464, 0.4469, 0.0608], ["Nd", 0.2001, 0.5779, 0.0753], ["O", 0.5305, 0.5648, 0.5749], ["O", 0.1717, 0.6756, 0.7551], ["Y", 0.8053, 0.4867, 0.9684], ["Nd", 0.1879, 0.1381, 0.3592], ["Nd", 0.6046, 0.4332, 0.696], ["Nd", 0.686, 0.972, 0.5628], ["O", 0.7711, 0.3764, 0.5896], ["O", 0.9028, 0.6241, 0.8896], ["O", 0.7941, 0.1607, 0.7963], ["O", 0.3092, 0.0981, 0.8556], ["O", 0.8707, 0.5838, 0.1338], ["O", 0.2737, 0.5093, 0.53], ["O", 0.8149, 0.9126, 0.4135], ["O", 0.8256, 0.1467, 0.54], ["O", 0.0854, 0.787, 0.4595], ["O", 0.3621, 0.7419, 0.515], ["O", 0.8897, 0.3966, 0.8231], ["Nd", 0.8948, 0.0035, 0.8449], ["Nd", 0.2478, 0.7971, 0.9077], ["O", 0.6467, 0.7971, 0.6221], ["O", 0.4207, 0.4869, 0.7992], ["Nd", 0.0163, 0.2964, 0.937], ["O", 0.0901, 0.924, 0.8417], ["O", 0.7424, 0.1389, 0.2265], ["O", 0.2064, 0.2491, 0.9986], ["O", 0.7467, 0.6491, 0.4051], ["Y", 0.4305, 0.0633, 0.0275], ["Y", 0.2638, 0.8868, 0.4803], ["O", 0.565, 0.8721, 0.37], ["O", 0.2793, 0.9368, 0.0384], ["O", 0.9153, 0.6507, 0.6513], ["O", 0.2298, 0.7237, 0.2402], ["O", 0.6005, 0.6942, 0.1047], ["O", 0.2791, 0.2683, 0.6765], ["O", 0.162, 0.0946, 0.1613], ["O", 0.9705, 0.0993, 0.0033], ["O", 0.8806, 0.9199, 0.664], ["O", 0.5761, 0.3817, 0.2879], ["Nd", 0.6108, 0.274, 0.1346], ["Nd", 0.3535, 0.3135, 0.8692], ["O", 0.3326, 0.058, 0.4896], ["O", 0.667, 0.5664, 0.8447], ["O", 0.8799, 0.8441, 0.1872], ["O", 0.3592, 0.4365, 0.0512], ["Nd", 0.7076, 0.2676, 0.4263], ["O", 0.5589, 0.0555, 0.6788], ["Nd", 0.4303, 0.7658, 0.2105], ["Nd", 0.3659, 0.6293, 0.6805], ["Y", 0.8977, 0.2634, 0.6753], ["Nd", 0.1912, 0.6231, 0.3907], ["O", 0.5248, 0.9333, 0.1453], ["O", 0.1436, 0.9562, 0.603], ["O", 0.4942, 0.616, 0.32], ["O", 0.1139, 0.4668, 0.9271], ["Nd", 0.4951, 0.5587, 0.9709], ["O", 0.5476, 0.3356, 0.5234], ["O", 0.0919, 0.181, 0.5302], ["Y", 0.1602, 0.0698, 0.97], ["Nd", 0.9662, 0.0218, 0.5015], ["O", 0.5828, 0.0066, 0.9399]]}, "run_times": ["r²SCAN and HSE06 on the channel's crystal in our DFT code (8 atoms): 8 s on 16 vCPUs (Intel Xeon).", "melt, quench and vibrations of the glass with PET-MAD, 6 runs (100 atoms): 1,674 to 1,857 s each on 4 vCPUs (AMD EPYC).", "r²SCAN relaxation of the glass in our DFT code, 6 runs (100 atoms): 216 to 1,035 s each on 16 vCPUs (Intel Xeon).", "levels of the glass in our DFT code, once with HSE06 and twice with dielectric-dependent PBE0, 6 runs (100 atoms): 353 to 1,358 s each on 16 vCPUs (Intel Xeon).", "melt and quench of the insulator on the channel with PET-MAD, 10 runs (270 atoms): 1,074 to 1,555 s each on 16 vCPUs (AMD EPYC).", "r²SCAN relaxation of the stack in our DFT code, 10 runs (366 atoms): 333 to 855 s each on 16 vCPUs (Intel Xeon)."]}